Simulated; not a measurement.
{"formula": "C7H6Cl4N2O2", "space_group": "Cc", "property": "electric field gradients and quadrupole couplings", "method": {"name": "r²SCAN+rVV10", "program": "dft", "known_error": "In our tests on 74 crystals, 83 quadrupole couplings of various elements lay typically 10% from the measured ones, and within 25% four times in five, though small ones can be far off."}, "notes": ["The gradients are for atoms at rest. Vzz is the tensor's principal value of largest size. A coupling is the size of eQVzz/h, for the isotope's tabulated quadrupole moment Q (Stone, IAEA, INDC(NDS)-0833, 2021). A site's number counts its element's sites in the structure's order.", "Our tests had no ²H, and no ¹⁴N in a molecule. Where water or a CH₃, NH₃ or NH₄ group turns, a measured coupling is an average, and can be far smaller.", "The remaining notes are on the crystal's structure and ground state.", "In a crystal of molecules, the gap in r²SCAN+rVV10 was typically 35 to 45% narrower than by G₀W₀ in our tests."], "caution": "Some of these results are doubtful; see the notes after them.", "structure": {"cell": {"a": 5.551, "b": 17.193, "c": 11.275, "beta": 92.46}, "sites": [["C", "4a", 0, 0.0972, 0], ["C", "4a", -0.0128, 0.3891, 0.9538], ["C", "4a", 0.0767, 0.3786, 0.0713], ["C", "4a", 0.112, 0.3606, 0.8614], ["C", "4a", 0.2913, 0.3411, 0.0919], ["C", "4a", 0.3317, 0.3205, 0.884], ["C", "4a", 0.3639, 0.3242, 0.4699], ["H", "4a", 0.0665, 0.2196, 0.518], ["H", "4a", 0.0443, 0.3667, 0.7705], ["H", "4a", 0.1122, 0.2423, 0.3207], ["H", "4a", 0.3722, 0.3314, 0.1798], ["H", "4a", 0.3187, 0.0802, 0.4372], ["H", "4a", 0.3965, 0.2923, 0.7135], ["O", "4a", 0.2798, 0.2894, 0.5568], ["O", "4a", 0.3604, 0.3041, 0.3648], ["N", "4a", 0.4126, 0.3138, -0.0011], ["N", "4a", 0.461, 0.2899, 0.7995], ["Cl", "4a", 0.3071, 0.1228, 0.0347], ["Cl", "4a", 0.3788, 0.4512, 0.6228], ["Cl", "4a", 0.4138, 0.0887, 0.688], ["Cl", "4a", 0.4866, 0.4668, 0.3764]], "relaxed_in": "r²SCAN+rVV10", "starting_structure": "a measured one from the Crystallography Open Database"}, "values": {"sites": {"C1": {"Vzz_1e21_V_per_m2": -3.27, "asymmetry": 0.02}, "C2": {"Vzz_1e21_V_per_m2": 3.58, "asymmetry": 0.24}, "C3": {"Vzz_1e21_V_per_m2": 2.83, "asymmetry": 0.88}, "C4": {"Vzz_1e21_V_per_m2": 1.96, "asymmetry": 0.61}, "C5": {"Vzz_1e21_V_per_m2": -3.16, "asymmetry": 0.47}, "C6": {"Vzz_1e21_V_per_m2": -2.62, "asymmetry": 0.79}, "C7": {"Vzz_1e21_V_per_m2": 3.06, "asymmetry": 0.33}, "H1": {"Vzz_1e21_V_per_m2": 2.28, "asymmetry": 0.23, "isotope": "2H", "quadrupole_coupling_size_MHz": 0.158, "highest_NQR_line_MHz": 0.127}, "H2": {"Vzz_1e21_V_per_m2": 2.86, "asymmetry": 0.08, "isotope": "2H", "quadrupole_coupling_size_MHz": 0.198, "highest_NQR_line_MHz": 0.152}, "H3": {"Vzz_1e21_V_per_m2": 2.86, "asymmetry": 0.22, "isotope": "2H", "quadrupole_coupling_size_MHz": 0.198, "highest_NQR_line_MHz": 0.159}, "H4": {"Vzz_1e21_V_per_m2": 2.63, "asymmetry": 0.09, "isotope": "2H", "quadrupole_coupling_size_MHz": 0.182, "highest_NQR_line_MHz": 0.14}, "H5": {"Vzz_1e21_V_per_m2": 2.8, "asymmetry": 0.05, "isotope": "2H", "quadrupole_coupling_size_MHz": 0.194, "highest_NQR_line_MHz": 0.147}, "H6": {"Vzz_1e21_V_per_m2": 3.07, "asymmetry": 0.19, "isotope": "2H", "quadrupole_coupling_size_MHz": 0.212, "highest_NQR_line_MHz": 0.169}, "O1": {"Vzz_1e21_V_per_m2": -11.7, "asymmetry": 0.73, "isotope": "17O", "quadrupole_coupling_size_MHz": 7.25, "highest_NQR_line_MHz": 2.0}, "O2": {"Vzz_1e21_V_per_m2": -13.1, "asymmetry": 0.39, "isotope": "17O", "quadrupole_coupling_size_MHz": 8.1, "highest_NQR_line_MHz": 2.36}, "N1": {"Vzz_1e21_V_per_m2": -3.9, "asymmetry": 0.91, "isotope": "14N", "quadrupole_coupling_size_MHz": 1.93, "highest_NQR_line_MHz": 1.88}, "N2": {"Vzz_1e21_V_per_m2": -6.69, "asymmetry": 0.52, "isotope": "14N", "quadrupole_coupling_size_MHz": 3.31, "highest_NQR_line_MHz": 2.91}, "Cl1": {"Vzz_1e21_V_per_m2": 38.4, "asymmetry": 0.02, "Vzz_axis": "towards a neighbouring C", "isotope": "35Cl", "quadrupole_coupling_size_MHz": 75.9, "highest_NQR_line_MHz": 38.0}, "Cl2": {"Vzz_1e21_V_per_m2": 38.8, "asymmetry": 0.04, "Vzz_axis": "towards a neighbouring C", "isotope": "35Cl", "quadrupole_coupling_size_MHz": 76.6, "highest_NQR_line_MHz": 38.3}, "Cl3": {"Vzz_1e21_V_per_m2": 37.0, "asymmetry": 0.11, "Vzz_axis": "towards a neighbouring C", "isotope": "35Cl", "quadrupole_coupling_size_MHz": 73.0, "highest_NQR_line_MHz": 36.6}, "Cl4": {"Vzz_1e21_V_per_m2": 38.7, "asymmetry": 0.04, "Vzz_axis": "towards a neighbouring C", "isotope": "35Cl", "quadrupole_coupling_size_MHz": 76.4, "highest_NQR_line_MHz": 38.2}}}, "ground_state": {"method": "r²SCAN+rVV10", "program": "dft", "energy_above_hull_meV_per_atom": 207, "magnetic_order": "none"}, "notes_on_the_results": {"notes": ["By Löwdin's projections, Cl1's p orbital along the axis of Vzz holds 1.23 electrons, and the two across it 1.94 each on average; Cl2's p orbital along the axis of Vzz holds 1.24 electrons, and the two across it 1.94 each on average; Cl4's p orbital along the axis of Vzz holds 1.24 electrons, and the two across it 1.94 each on average. These counts move charge from anions to cations, so they compare only between sites with like neighbours, and to about 0.03 electron. In our tests such counts followed large changes of a gradient, but not always those of about 10%.", "Where the asymmetry is near 1, Vzz's sign and axis say little."]}, "run_times": {"this_property": ["r²SCAN+rVV10 single point with electric field gradients (42 atoms, 96 k-points): 25 s on 16 vCPUs (AMD EPYC).", "r²SCAN+rVV10 single point (42 atoms, 96 k-points): 42 s on 16 vCPUs (AMD EPYC).", "Together these used 18 vCPU-minutes."]}}